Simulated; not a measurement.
{"formula": "LaYRu4", "space_group": "R3m", "property": "relaxed structure and formation energy", "method": {"name": "r²SCAN", "program": "dft", "known_error": "On alloys and other crystals with few anions or none in our tests, it missed measured formation enthalpies by 0.05 eV per atom and volumes by 1.5% on average. Its competing phases and elements may have used any of our builds. Put on one zero, their energies agreed within 0.13 meV per atom in nine of ten, but about one magnetic run in fifty ended in another state."}, "notes": ["A learned potential took the relaxation's first steps, and DFT finished it. No distortion of lower symmetry was looked for, except any that an order of spins or orbitals brings, so the crystal may be unstable against one.", "The hull is built from a list of measured and predicted phases of these elements, in the same method. Most of those were relaxed by a learned potential and then loosely by DFT, which in a few left the potential's cell as it was.", "In our tests the cohesive energies of 22 transition metals missed by 0.4 eV per atom on average, and a compound carries its elements' errors in proportion.", "The states at the Fermi level are averaged over about 0.1 eV.", "A label such as Ru1 counts that element's sites, in the structure's order.", "The formation energy is relative to double hcp La, hcp Y (ferromagnetic in r²SCAN, unlike the real metal; the moments lower that metal by about 40 meV per Y atom) and hcp Ru."], "caution": "Some of these results are doubtful; see the notes after them.", "values": {"formation_energy_eV_per_atom": -0.161, "energy_above_hull_meV_per_atom": 77, "cohesive_energy_eV_per_atom": 5.7, "band_gap_eV": 0.0, "states_at_fermi_level_per_eV_per_atom": 1.02, "unenhanced_sommerfeld_coefficient_mJ_per_K2_per_mol_of_atoms": 2.4, "density_g_per_cm3": 9.52, "volume_Å3_per_atom": 18.37, "magnetic_order": "antiferromagnetic", "kind_of_order_is_decided_in_this_method": false, "net_moment_μB_per_formula_unit": 0.0, "dimensions_of_bonding": 3, "is_polar": true, "nearest_neighbours_Å": {"Ru–Ru": 2.61, "La–Ru": 3.14, "Y–Ru": 3.14}, "neighbours": {"La": "12 Ru (6 at 3.14 and 6 at 3.18 Å) and 4 Y (1 at 3.29 and 3 at 3.30 Å)", "Y": "12 Ru (3 at 3.14, 6 at 3.15 and 3 at 3.19 Å) and 4 La (1 at 3.29 and 3 at 3.30 Å)", "Ru1": "6 Ru (3 at 2.61 and 3 at 2.76 Å), 3 La at 3.14 Å and 3 Y at 3.19 Å [icosahedron]", "Ru2": "6 Ru (3 at 2.61, 1 at 2.76 and 2 at 2.79 Å), 3 La (1 at 3.14 and 2 at 3.18 Å) and 3 Y (1 at 3.14 and 2 at 3.15 Å) [icosahedron]"}, "lowest_mixture_of_other_formulas": [{"formula": "YRu2", "space_group": "P6_3/mmc", "share_of_atoms": 0.5, "formation_energy_eV_per_atom": -0.314, "structure_is_from": "the Materials Project"}, {"formula": "LaRu", "space_group": "P6_3/mmc", "share_of_atoms": 0.333, "formation_energy_eV_per_atom": -0.244, "structure_is_from": "OQMD"}, {"formula": "Ru", "share_of_atoms": 0.167}], "energy_above_that_mixture_meV_per_atom": 77}, "structure": {"cell": {"a": 5.398, "c": 13.108}, "sites": [["La", "3a", 0, 0, 0], ["Y", "3a", 0, 0, 0.2511], ["Ru", "3a", 0, 0, 0.638], ["Ru", "9b", 0.1611, 0.8389, 0.4612]], "relaxed_in": "r²SCAN", "before_relaxation": {"source": "a calculated one from the Alexandria database", "space_group": "F-43m", "cell": {"a": 7.647}, "sites": [["La", "4a", 0, 0, 0], ["Y", "4c", 0.25, 0.25, 0.25], ["Ru", "16e", 0.6247, 0.6247, 0.6247]]}}, "notes_on_the_results": {"notes": ["The crystal's relaxation began in space group F-43m with 6 atoms in the primitive cell, and didn't keep that symmetry.", "Another structure of this formula, one built by analogy with a form of LaCeRu₄, in space group F-43m, is level with the crystal, and has nearly the same volume.", "The magnetic order is undecided, since the lowest states are too close to rank with confidence. DFT often gives a metal weak moments that the real one lacks, so this one's may not be real."]}, "run_times": {"relaxation_and_ground_state": ["The learned potential PET-MAD, first guess at the structure, which DFT may not use (6 atoms): 18 s on 4 vCPUs (AMD EPYC).", "r²SCAN single point, 12 runs: from 4 s (6 atoms, 7×7×7 k-mesh, light settings) to 59 s (12 atoms, 216 k-points, spin-polarised, light settings) on 4 vCPUs, summing to 4.5 min.", "r²SCAN single point, 3 runs (12 atoms, spin-polarised): from 11 s (256 k-points, light settings) to 24 s (216 k-points, light settings) on 16 vCPUs, summing to 55 s.", "r²SCAN relaxation (6 atoms, 7×7×7 k-mesh, spin-polarised, 4 steps): 14 s on 4 vCPUs (AMD EPYC).", "r²SCAN relaxation, 2 runs (12 atoms, 512 k-points, spin-polarised, 7 steps): 48 to 55 s each on 16 vCPUs (AMD EPYC).", "r²SCAN single point with band energies (12 atoms, 512 k-points, bands at 98 k-points, spin-polarised): 27 s on 16 vCPUs (AMD EPYC).", "Together these used 69 vCPU-minutes."]}}